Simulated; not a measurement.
{"reaction": "Si(NMe2)3(OPh) → Si(NMe2)3 + OPh", "what": "Loss of OPh from tris(dimethylamino)(phenoxy)silane as a radical, in the gas", "ligands": {"NMe2": "dimethylamido", "OPh": "phenoxo"}, "about": "Each species is calculated as one uncharged molecule in vacuum, in its lowest form found, whatever its form in a real solid, liquid or vapour. Molecules are chosen to fill series, and some have never been made.", "series": ["Loss of OPh from M(NMe2)3(OPh) as a radical, in the gas", "Loss of X from Si(NMe2)3X as a radical, in the gas", "Loss of OPh from Si(OPh)Z3 as a radical, in the gas"], "method": {"program": "The DFT code, in Gaussian basis sets, with all electrons and scalar relativity (X2C).", "structures": "Shapes, conformers and spins were searched with the learned potential OrbMol-v2. The lowest few of each spin were then relaxed in PBE0-D3(BJ), which also gave the harmonic vibrations. That used x2c-TZVPPall on C and H, and the energies' basis on other atoms.", "energies": "Single points on those structures, each with a search for lower electronic states, in x2c-TZVPPall (quadruple zeta from K on) with added diffuse functions, and with no counterpoise correction. Open shells are unrestricted, and so is a singlet where that lowers it. Each species has the spin that is lowest in ωB97M-V, which is the main method. ωB97M(2) is a double hybrid.", "CCSD(T)": "On restricted Hartree–Fock orbitals, in x2c-TZVPPall, plus MP2's change on going to x2c-QZVPPall with added diffuse functions. Hf to Hg instead have cc-pwCVTZ-PP and cc-pwCVQZ-PP, with core potentials. The valence is correlated, with any shells just under it, and the rest is frozen. It isn't extrapolated to a complete basis.", "thermal_terms": "An ideal gas at 1 bar, of rigid rotors with PBE0-D3(BJ)'s unscaled harmonic vibrations. The entropy of modes under about 100 cm⁻¹ is damped by Grimme's formula. Only one conformer counts, so entropies and free energies of floppy molecules are rough. All the methods share these terms, and the spin–orbit shift.", "charges_and_bond_orders": "Intrinsic charges and spin populations come from the DFT code's own form of intrinsic atomic orbitals, and bond orders are Wiberg–Mayer indices in similar orbitals.", "spin_orbit_coupling": "Only degenerate radicals' first-order lowering is counted, from their PBE0 orbitals, or for a free atom from the DFT code's built-in PBE atom."}, "check_against_measurements": "This reaction counts as unchecked, as the check had too few cases like it. On 36 measured main-group bond enthalpies (nearly all to H, halogens or alkyls, and none of them to Ga or In), ωB97M-V is off by a mean of 10 kJ/mol (3.1%), and passes the marks that were set beforehand.", "check_of_the_search": "Of 139 random reactions that were searched again, with 2.5 times the effort and other random starts, 0 of 263 species and 2 of 32 saddles came out over 4 kJ/mol lower. The largest fall in a barrier was 41 kJ/mol (13%). The reaction enthalpies moved by a mean of 0.1 kJ/mol (0.04%). That leaves out 1 whose repeat hadn't ended.", "products_less_reactants": {"enthalpy_at_298_K_kJ_per_mol": {"ωB97M-V": 451.1, "PBE0-D3(BJ)": 417.8, "r²SCAN-D4": 406.4, "ωB97M(2)": 448.1, "CCSD(T)": 445.7}, "agreement": "The 5 values agree on its sign. They span 45 kJ/mol, or 10% of ωB97M-V's.", "its_parts_kJ_per_mol": {"ωB97M-V electronic energy": 464.4, "spin–orbit shift": 0.0, "PBE0-D3(BJ) zero-point energy": -15.3, "heating to 298 K": 2.0}, "PBE0-D3(BJ)_entropy_at_298_K_J_per_mol_K": 210, "ωB97M-V_Gibbs_energy_at_1_bar_kJ_per_mol": {"298 K": 389, "500 K": 344, "700 K": 300}, "D3(BJ)_dispersion's_part_of_PBE0's_value_kJ_per_mol": 26.9}, "the_broken_bond_in_PBE0-D3(BJ)": {"ligand": "OPh", "distances_Å": {"Si–O": 1.666}, "bond_order": 0.68, "relaxed_force_constant_N_per_m": 388, "ligand's_intrinsic_charge_e": -0.5, "ligand's_Bader_charge_e": -0.84, "electronic_energy_to_part_the_unrelaxed_fragments_kJ_per_mol": 463, "their_relaxation_afterwards_kJ_per_mol": {"the rest": -5, "the ligand": -28}}, "ceilings_on_the_rate": {"method": "A rough ceiling, as no path was searched: the equilibrium constant, times the rate at which the two products would rejoin if every collision of hard spheres 5 Å across did so, and at most kT/h. A barrier to rejoining, a change of spin or the need to line up makes the real rate lower, perhaps by powers of ten. It's the forward rate alone, in the high-pressure limit, so a small molecule at a reactor's pressure can be far slower, and a surface far faster. The rates aren't checked against measurements, and an error of 10 kJ/mol changes one 8-fold at 300 °C. The methods share their entropies, whose error can be tenfold too, and isn't in the spread.", "200 °C": {"log10_of_the_rate_per_s": {"ωB97M-V": -28.9, "PBE0-D3(BJ)": -25.3, "r²SCAN-D4": -24.0, "ωB97M(2)": -28.6, "CCSD(T)": -28.4}, "spread_across_methods_in_powers_of_ten": 4.9, "in_ωB97M-V": {"set_by": "the products' parting", "ΔH_kJ_per_mol": 450, "log10_of_the_prefactor_of_exp(−ΔH/RT)_per_s": 20.7}}, "300 °C": {"log10_of_the_rate_per_s": {"ωB97M-V": -20.2, "PBE0-D3(BJ)": -17.2, "r²SCAN-D4": -16.2, "ωB97M(2)": -20.0, "CCSD(T)": -19.7}, "spread_across_methods_in_powers_of_ten": 4.1, "in_ωB97M-V": {"set_by": "the products' parting", "ΔH_kJ_per_mol": 449, "log10_of_the_prefactor_of_exp(−ΔH/RT)_per_s": 20.7}}, "400 °C": {"log10_of_the_rate_per_s": {"ωB97M-V": -14.1, "PBE0-D3(BJ)": -11.5, "r²SCAN-D4": -10.7, "ωB97M(2)": -13.9, "CCSD(T)": -13.7}, "spread_across_methods_in_powers_of_ten": 3.5, "in_ωB97M-V": {"set_by": "the products' parting", "ΔH_kJ_per_mol": 448, "log10_of_the_prefactor_of_exp(−ΔH/RT)_per_s": 20.6}}}, "species": [{"species": "Si(NMe2)3(OPh)", "name": "tris(dimethylamino)(phenoxy)silane", "formula": "C12H23N3OSi", "spin": "singlet", "starts_relaxed": {"by the learned potential": 40, "by DFT, until clearly higher": 2}, "in_PBE0-D3(BJ)": {"bonds_to_the_centre": [{"ligand": "NMe2", "count": 3, "distances_Å": {"Si–N": 1.708}, "bond_order": 0.84, "relaxed_force_constant_N_per_m": 438, "ligand's_intrinsic_charge_e": -0.35}, {"ligand": "OPh", "count": 1, "distances_Å": {"Si–O": 1.666}, "bond_order": 0.68, "relaxed_force_constant_N_per_m": 388, "ligand's_intrinsic_charge_e": -0.5}], "angles_degrees": {"N–Si–N": [107, 113, 114], "N–Si–O": [102, 108, 113]}, "centre's_charge_e": {"intrinsic": 1.57, "Bader": 3.18}, "dipole_moment_D": 1.33, "highest_filled_level_eV": -6.12, "orbital_gap_eV": 5.85, "zero_point_energy_kJ_per_mol": 906.6, "entropy_at_298_K_J_per_mol_K": 609, "strongest_harmonic_infrared_bands_[cm⁻¹,km/mol]": [[1030, 370], [1300, 266], [2977, 253], [2983, 236], [3021, 283]], "atoms_Å": "Si 0.000 0.000 0.000; C -0.876 -1.869 1.842; N -1.196 -0.913 0.809; C -2.550 -1.021 0.332; H -1.516 -1.724 2.723; H 0.162 -1.760 2.156; H -1.010 -2.901 1.496; H -2.755 -2.009 -0.105; H -2.748 -0.266 -0.429; H -3.267 -0.872 1.150; C -1.016 0.845 -2.454; N -0.659 1.135 -1.089; C -1.159 2.399 -0.614; H -2.105 0.780 -2.593; H -0.649 1.631 -3.125; H -0.572 -0.098 -2.769; H -2.258 2.437 -0.604; H -0.809 2.591 0.402; H -0.808 3.222 -1.249; C 2.303 1.214 0.856; N 1.001 0.696 1.195; C 0.554 1.089 2.505; H 3.066 0.856 1.560; H 2.325 2.312 0.881; H 2.594 0.895 -0.145; H -0.451 0.713 2.693; H 0.534 2.182 2.618; H 1.218 0.695 3.286; C 2.412 -2.510 0.041; C 2.739 -3.828 0.316; C 1.946 -4.864 -0.156; C 0.819 -4.570 -0.911; C 0.484 -3.255 -1.190; C 1.279 -2.221 -0.711; O 0.956 -0.933 -0.996; H 3.022 -1.694 0.407; H 3.622 -4.047 0.904; H 2.205 -5.893 0.061; H 0.194 -5.371 -1.287; H -0.395 -3.012 -1.774"}}, {"species": "Si(NMe2)3", "name": "tris(dimethylamido)silicon", "formula": "C6H18N3Si", "spin": "doublet", "⟨S²⟩_in_ωB97M-V": 0.752, "starts_relaxed": {"by the learned potential": 32, "by DFT, until clearly higher": 1}, "in_PBE0-D3(BJ)": {"bonds_to_the_centre": [{"ligand": "NMe2", "count": 3, "distances_Å": {"Si–N": 1.728}, "bond_order": 0.89, "relaxed_force_constant_N_per_m": 370, "ligand's_intrinsic_charge_e": -0.33}], "angles_degrees": {"N–Si–N": [108, 110]}, "centre's_charge_e": {"intrinsic": 1.02, "Bader": 2.32}, "centre's_intrinsic_spin_population": 0.68, "dipole_moment_D": 0.96, "highest_filled_level_eV": -4.45, "orbital_gap_eV": 3.3, "zero_point_energy_kJ_per_mol": 650.1, "entropy_at_298_K_J_per_mol_K": 510, "strongest_harmonic_infrared_bands_[cm⁻¹,km/mol]": [[1016, 439], [1243, 182], [1325, 171], [2982, 630], [3016, 274]], "atoms_Å": "Si 0.000 0.000 0.000; C -2.294 -1.256 -1.024; N -1.234 -1.208 -0.052; C -1.082 -2.426 0.703; H -3.261 -1.434 -0.537; H -2.355 -0.309 -1.560; H -2.146 -2.060 -1.758; H -0.238 -2.343 1.391; H -0.901 -3.293 0.054; H -1.980 -2.638 1.297; C 0.064 0.941 -2.590; N -0.280 1.191 -1.214; C -0.769 2.521 -0.964; H -0.813 1.019 -3.247; H 0.477 -0.064 -2.700; H 0.816 1.653 -2.955; H -0.973 2.652 0.098; H -1.700 2.715 -1.516; H -0.042 3.284 -1.272; C 1.098 1.516 2.009; N -0.021 0.727 1.562; C -1.047 0.552 2.556; H 1.855 1.578 1.225; H 1.572 1.080 2.899; H 0.791 2.539 2.265; H -0.662 0.051 3.454; H -1.862 -0.047 2.151; H -1.459 1.520 2.874"}}, {"species": "OPh", "name": "phenoxyl radical", "formula": "C6H5O", "smiles": "[O]c1ccccc1", "spin": "doublet", "⟨S²⟩_in_ωB97M-V": 0.799}], "run_times": ["search over shapes, conformers and spins, with the learned potential OrbMol-v2, 3 runs (12 to 40 atoms): 22 to 305 s each on 4 vCPUs (AMD EPYC).", "PBE0-D3(BJ) relaxations and vibrations, in the DFT code, 2 runs (28 to 40 atoms): 95 to 384 s each on 16 vCPUs (AMD EPYC).", "single points in four functionals, with PBE0's charges and bond orders, in the DFT code, 2 runs (28 to 40 atoms): 55 to 321 s each on 16 vCPUs (AMD EPYC).", "PBE0-D3(BJ) relaxations and vibrations, in the DFT code (12 atoms): 124 s on 4 vCPUs (AMD EPYC).", "single points in four functionals, with PBE0's charges and bond orders, in the DFT code (12 atoms): 112 s on 4 vCPUs (AMD EPYC).", "CCSD(T) in a triple-zeta basis, and MP2 in a quadruple-zeta one, in the DFT code, 2 runs (28 to 40 atoms): 60 to 124 s each on one H200.", "CCSD(T) in a triple-zeta basis, and MP2 in a quadruple-zeta one, in the DFT code (12 atoms): 214 s on 16 vCPUs (AMD EPYC).", "PBE0-D3(BJ) single points of the two unrelaxed fragments, in the DFT code (28 atoms): 12 s on 16 vCPUs (AMD EPYC)."]}